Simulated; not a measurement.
{"title": "Later ligand exchange, on hydroxylated α-Al₂O₃(0001), with 15.3 bridging OH per nm²: first SiH₂(NHtBu)₂ binds at O–H and loses NHtBu as tBuNH₂; and in this step the grafted group loses NHtBu as tBuNH₂ to another O–H", "sort": "later ligand exchange", "process": "Steps of this sort occur in a precursor's half-cycle of atomic layer deposition. These molecules and this surface are one of many combinations that were calculated for comparison, and need not be a working process.", "equation": "O–H* + O–SiH₂(NHtBu)* → (O)₂SiH₂* + tBuNH₂", "notation": "A star marks what is bound to the surface. The atoms before a grafted atom count the surface's hydrogens that its ligands have taken, and it may be bonded to more. NHtBu is tert-butylamido.", "surface": "hydroxylated α-Al₂O₃(0001), with 15.3 bridging OH per nm², carrying the product of O–H* + SiH₂(NHtBu)₂ → O–SiH₂(NHtBu)* + tBuNH₂. Its Si atom is bonded to one O of the face's own", "molecules": ["SiH₂(NHtBu)₂, bis(tert-butylamino)silane (BTBAS)", "tBuNH₂, tert-butylamine"], "series": [{"series": "on several surfaces: first SiH₂(NHtBu)₂ binds at X–H and loses NHtBu as tBuNH₂; and in this step the grafted group loses NHtBu as tBuNH₂ to another X–H", "what_changes": "the surface", "here": "hydroxylated α-Al₂O₃(0001), with 15.3 bridging OH per nm²"}, {"series": "on hydroxylated α-Al₂O₃(0001), with 15.3 bridging OH per nm²: first SiH₂L₂ binds at O–H and loses L as HL; and in this step the grafted group loses L as HL to another O–H", "what_changes": "the ligand L", "here": "NHtBu"}, {"series": "on hydroxylated α-Al₂O₃(0001), with 15.3 bridging OH per nm²: SiH₂(NHtBu)₂ loses one NHtBu after another, the first as it arrives from the gas", "what_changes": "the number of ligands already lost", "here": 1}], "method": {"slab": "The slab was cut from the bulk crystal, with 4 Al–O₃–Al layers, of which the lowest is held. Each outer Al was replaced by three H. Its back is bare and relaxed. The cell has r²SCAN+rVV10's own lattice constants. For this record DFT relaxed all but the 35 held atoms of the slab's 171 (Al₄₉SiC₄H₃₂NO₈₄), in a periodic cell of 12.58 by 12.58 Å at 120° (1.37 nm²) that is 25 Å high.", "dft": "Plane-wave PAW DFT in our DFT code, with a cutoff of 540 eV (around which the plane waves fade out), the Γ point alone, Gaussian smearing of 0.01 eV and a dipole correction. Each gas is one molecule in a box, at the same cutoff. Structures were converged on r²SCAN+rVV10's own forces, to 0.03 eV/Å unless a doubt says otherwise, by our optimiser, in which a learned potential only chooses the next point. Each energy is then a single point with a search for lower electronic states, magnetic ones included. The values in HSE06-D3(BJ), rev-vdW-DF2, RPBE and ωB97M-V are such single points on r²SCAN+rVV10's structures, and not those methods' own minima or saddles. RPBE has no dispersion term, so can put a state that dispersion binds, as it does a large adsorbed molecule, far too high.", "search": "Paths were searched with the potential PET-MAD (PET-MAD-S 1.6, learned from r²SCAN without spin), with D3(BJ) added. From 9 choices of reacting atoms it relaxed 224 poses with the bonds half made, tried to climb from 32 of them to saddles, and drove the bonds from 20 other starts, and found 36 paths, repeats included. The choices were of these sorts: at an OH bonded to two Al, with that group's own hydrogen; at an OH bonded to two Al, with the proton of a neighbour, an OH bonded to two Al. A second learned potential made 172 further searches for saddles. 9 of the lowest paths were then tried in DFT. The record gives one that runs downhill from the gas if there is one, and otherwise the lowest, preferring those without side reactions. Each saddle has a negative curvature in DFT, and was followed down on both sides. A lower path, or another reaction altogether, may exist.", "zero_point_terms": "They are harmonic, from the vibrations of 14 atoms at and around the reacting bonds, with all the others held. Each is for r²SCAN+rVV10's own states, and needn't suit a method whose value is between others. None is given for a value whose free molecule isn't wholly among those atoms. ", "warnings": "The optimiser's points go through the program's interface for dynamics, which can warn of a trajectory's energy whenever the search jumps to an unrelated structure. A real change of electronic state at a given structure shows against its single point, and is then listed as a doubt."}, "known_errors": ["This sort of step missed our check against measurements. Against 4 measured apparent activation energies, of silanes with silica's OH and of water with Al–CH₃, with zero-point terms added, r²SCAN+rVV10 was off by 0.27 eV on average (31% of their mean size), and too low in 2. On the same structures the error was 0.26 eV (30%) in HSE06-D3(BJ), 0.28 eV (33%) in rev-vdW-DF2, 0.48 eV (56%) in RPBE. Of 5 differences over 0.3 eV between those cases, r²SCAN+rVV10 had the right sign in 3, and was off by 0.45 eV (55%) on average. One reference was measured in supercritical CO₂, and one is our slope through two measured rates. No barrier of a metal precursor, or on a nitride, was checked. As a rough test of energies, one molecule's ligand exchanges in r²SCAN+rVV10 released this share of a whole cycle's measured heat, which includes the film's condensation: 72% for Al₂O₃.", "In 97 random steps of this kind, searched with one potential, a second search with twice the tries found a path more than 0.1 eV lower, or one with no barrier, in 16, where barriers averaged 0.9 eV. Three slower ones hadn't ended, and neither search can find a mechanism that wasn't among its routes.", "On our structures, mostly of non-metals, VASP's single points repeated 133 of r²SCAN+rVV10's barriers to 0.008 eV on average (1% of their mean size), and 159 reaction energies to 0.012 eV (1%). A finer k-mesh moved such values by under 0.01 eV on average (under 1%), and by 0.17 eV at most.", "Energies are electronic ones, extrapolated to no smearing, with no zero-point, thermal or entropy terms and no spin–orbit coupling. They hold for this slab and coverage, and the slab's size wasn't varied for this case."], "doubts": ["Some of these results are doubtful; see the notes after them."], "reacting_bonds": {"site_and_mechanism": "at an OH bonded to two Al, with the proton of a neighbour, an OH bonded to two Al", "bonds_to_form": ["H134–N161", "Si154–O128"], "bonds_to_break": ["O113–H134"], "bonds_free_to_break_or_stay": ["Si154–N161"]}, "outcome": "One saddle was found on the path.", "values": [{"quantity": "barrier", "definition": "The energy of the saddle less that of the surface before the step.", "eV": {"r²SCAN+rVV10": 0.87, "HSE06-D3(BJ)": 0.85, "rev-vdW-DF2": 0.79, "RPBE": 1.03, "ωB97M-V": 0.99}, "agreement": "The slab's 4 methods with dispersion span 0.20 eV, or 23% of r²SCAN+rVV10's value.", "zero_point_term_to_add_eV": {"r²SCAN+rVV10": -0.09}}, {"quantity": "reverse barrier", "definition": "The energy of the saddle less that of the path's end.", "eV": {"r²SCAN+rVV10": 0.31, "HSE06-D3(BJ)": 0.32, "rev-vdW-DF2": 0.33, "RPBE": 0.4, "ωB97M-V": 0.37}, "agreement": "The slab's 4 methods with dispersion span 0.06 eV, or 19% of r²SCAN+rVV10's value.", "zero_point_term_to_add_eV": {"r²SCAN+rVV10": -0.15}}, {"quantity": "reaction energy", "definition": "The energy of the products apart less that of the surface before the step. It's negative where the step releases energy. The surface after was relaxed from this path's end, and may not be in its lowest form.", "eV": null, "withheld_because": ["The surface after the step isn't the equation's product, since Si154–O128 parted again as it relaxed."]}, {"quantity": "reaction energy to the lowest product found", "definition": "The same equation's energy, to the lowest product of a separate search over sites and conformers, which a learned potential proposed and DFT relaxed. No path to that product was calculated. This case's series take this value. Its route or site, before it relaxed: with the Si set on three O of the face's, in a search over the places beside its anchor. In it O133 is bonded to Si154, Al107 and Al105; Si154 is bonded to H156, H155, O114 and O133.", "eV": {"r²SCAN+rVV10": 0.46, "HSE06-D3(BJ)": 0.48, "rev-vdW-DF2": 0.41, "RPBE": -0.34, "ωB97M-V": 0.46}, "agreement": "The slab's 4 methods with dispersion agree on the sign, and span 0.07 eV, or 15% of r²SCAN+rVV10's value. RPBE, without dispersion, has the opposite sign to r²SCAN+rVV10."}, {"quantity": "reaction energy before anything leaves", "definition": "The energy of the path's end less that of the surface before the step.", "eV": {"r²SCAN+rVV10": 0.55, "HSE06-D3(BJ)": 0.53, "rev-vdW-DF2": 0.46, "RPBE": 0.63, "ωB97M-V": 0.62}, "agreement": "The slab's 4 methods with dispersion agree on the sign, and span 0.16 eV, or 29% of r²SCAN+rVV10's value. RPBE, without dispersion, has the same sign as r²SCAN+rVV10.", "zero_point_term_to_add_eV": {"r²SCAN+rVV10": 0.06}}, {"quantity": "desorption energy of what leaves", "definition": "The energy of the products apart less that of the path's end. It includes the surface's relaxation afterwards, and no barrier to it was searched for.", "eV": null, "withheld_because": ["The surface after the step isn't the equation's product, since Si154–O128 parted again as it relaxed."]}], "rate_constants": {"about": "log₁₀ of rates in s⁻¹ over one saddle at one site, by harmonic transition-state theory. Each takes its method's energies, and r²SCAN+rVV10's quantum vibrations of the atoms that the zero-point terms cover, with those under 50 cm⁻¹ raised to that. The spread is that of the methods with dispersion. It isn't the whole error, since tunnelling, other paths, anharmonic motion and the other atoms' entropy are left out. None is given where a barrier is too low for the theory, or from a molecule that the method binds by under 3kT. They haven't been checked against measurements, and aren't rates of growth or etching.", "tables": [{"of": "From the surface before the step over the saddle. ", "rates": [{"celsius": 100, "log10_per_second": {"r²SCAN+rVV10": 2.0, "HSE06-D3(BJ)": 2.2, "rev-vdW-DF2": 3.0, "RPBE": -0.2, "ωB97M-V": 0.2}, "spread_in_decades": 2.8}, {"celsius": 200, "log10_per_second": {"r²SCAN+rVV10": 4.1, "HSE06-D3(BJ)": 4.3, "rev-vdW-DF2": 4.9, "RPBE": 2.4, "ωB97M-V": 2.8}, "spread_in_decades": 2.1}, {"celsius": 300, "log10_per_second": {"r²SCAN+rVV10": 5.5, "HSE06-D3(BJ)": 5.7, "rev-vdW-DF2": 6.2, "RPBE": 4.1, "ωB97M-V": 4.4}, "spread_in_decades": 1.8}, {"celsius": 400, "log10_per_second": {"r²SCAN+rVV10": 6.5, "HSE06-D3(BJ)": 6.6, "rev-vdW-DF2": 7.1, "RPBE": 5.3, "ωB97M-V": 5.6}, "spread_in_decades": 1.5}]}]}, "states": {"about": "All of these are r²SCAN+rVV10's, unless a key names another method. An atom's number is its place in the cell, and a bonded neighbour is any atom within about 1.3 times the sum of the covalent radii, which at a saddle can be a mere contact. Energies count from the surface before the step, with any arriving gas far away. An imaginary wavenumber is from DFT's curvature along a direction that the optimiser's model gave, so its size is a lower limit. Stiff vibrations are the harmonic ones above 1300 cm⁻¹, of the atoms around the reacting bonds alone. A slab's gap and edges are those of the whole thin slab at its k-points, surface states and underside included, so they aren't the material's own. Where a molecule has no bound empty level, its LUMO is a state of its box. The dipole is the whole cell's, and is positive where its positive end is on top.", "in_order": [{"state": "the surface before the step", "is": "a minimum", "energy_eV": 0.0, "lengths_Å": {"H134–N161": 4.04, "Si154–O128": 3.12, "O113–H134": 0.96, "Si154–N161": 1.73}, "stiff_vibrations_per_cm": [1385, 2164, 2204, 3493, 3608, 3834], "bonded_neighbours_Å": {"O113": "H134 0.96, Al109 1.83, Al99 1.94", "O128": "H150 0.97, Al109 1.81, Al100 1.92", "H134": "O113 0.96", "Si154": "H156 1.48, H155 1.49, O114 1.63, N161 1.73", "N161": "H171 1.02, C158 1.47, Si154 1.73"}, "bader_charges_e": {"O113": -1.43, "O128": -1.5, "H134": 0.56, "Si154": 3.06, "N161": -1.54}, "gap_eV": {"r²SCAN+rVV10": 4.92, "HSE06-D3(BJ)": 5.5}, "band_edges_from_the_vacuum_eV": {"r²SCAN+rVV10": {"highest_filled": -5.54, "lowest_empty": -0.61}, "HSE06-D3(BJ)": {"highest_filled": -6.22, "lowest_empty": -0.71}}, "dipole_e_Å": 0.8}, {"state": "the path's start", "is": "a minimum", "energy_eV": 0.0, "lengths_Å": {"H134–N161": 4.05, "Si154–O128": 3.12, "O113–H134": 0.96, "Si154–N161": 1.73}}, {"state": "the saddle", "is": "a saddle", "energy_eV": 0.87, "lengths_Å": {"H134–N161": 1.42, "Si154–O128": 1.98, "O113–H134": 1.15, "Si154–N161": 1.92}, "angles_deg": {"O113–H134–N161": 163, "Si154–N161–H134": 109, "N161–Si154–O128": 81}, "imaginary_wavenumber_per_cm": 645, "stiff_vibrations_per_cm": [1361, 1495, 1570, 2002, 2134, 3434, 3441], "bonded_neighbours_Å": {"O113": "H134 1.15, Al109 1.82, Al99 2.00", "O128": "H150 0.98, Al109 1.86, Al100 2.06, Si154 1.98", "H134": "O113 1.15", "Si154": "H156 1.49, H155 1.51, O114 1.75, O128 1.98, O121 2.02, N161 1.92", "N161": "H171 1.02, C158 1.49, Si154 1.92"}, "bader_charges_e": {"O113": -1.53, "O128": -1.53, "H134": 0.57, "Si154": 3.1, "N161": -1.34}, "gap_eV": {"r²SCAN+rVV10": 4.77, "HSE06-D3(BJ)": 5.35}, "dipole_e_Å": 0.45, "other_bonds_since_the_reactants": "O121–Si154 formed"}, {"state": "the path's end", "is": "a minimum", "energy_eV": 0.55, "lengths_Å": {"H134–N161": 1.05, "Si154–O128": 1.95, "O113–H134": 1.75, "Si154–N161": 2.02}, "stiff_vibrations_per_cm": [1419, 1661, 2000, 2138, 2876, 3430, 3471], "bonded_neighbours_Å": {"O113": "Al109 1.78, Al99 1.91", "O128": "H150 0.98, Al109 1.89, Al100 2.11, Si154 1.95", "H134": "N161 1.05", "Si154": "H156 1.49, H155 1.51, O114 1.71, O121 1.95, O128 1.95, N161 2.02", "N161": "H171 1.02, H134 1.05, C158 1.50, Si154 2.02"}, "bader_charges_e": {"O113": -1.6, "O128": -1.53, "H134": 0.48, "Si154": 3.11, "N161": -1.25}, "gap_eV": {"r²SCAN+rVV10": 4.68, "HSE06-D3(BJ)": 5.33}, "dipole_e_Å": 0.79, "other_bonds_since_the_reactants": "O121–Si154 formed"}, {"state": "the surface after the step", "is": "a minimum", "lengths_Å": {"Si154–O128": 2.55}, "stiff_vibrations_per_cm": [2191, 2231, 3611], "bonded_neighbours_Å": {"O113": "H140 0.96, Al109 1.81, Al99 1.94", "O128": "H150 0.97, Al109 1.80, Al100 1.91", "Si154": "H155 1.48, H156 1.48, O114 1.63, O121 1.67, Al100 2.66"}, "bader_charges_e": {"O113": -1.46, "O128": -1.51, "Si154": 3.09}, "gap_eV": {"r²SCAN+rVV10": 5.37, "HSE06-D3(BJ)": 6.07}, "band_edges_from_the_vacuum_eV": {"r²SCAN+rVV10": {"highest_filled": -6.05, "lowest_empty": -0.68}, "HSE06-D3(BJ)": {"highest_filled": -6.8, "lowest_empty": -0.73}}, "dipole_e_Å": 0.47, "other_bonds_since_the_reactants": "O113–H140 and O121–Si154 formed, and O121–H140 parted"}, {"state": "the leaving gas", "is": "a molecule of C₄H₁₁N", "lengths_Å": {"H134–N161": 1.02}, "stiff_vibrations_per_cm": [1645, 3459, 3539], "bonded_neighbours_Å": {"H134": "N161 1.02", "N161": "H134 1.02, H171 1.02, C158 1.47"}, "bader_charges_e": {"H134": 0.33, "N161": -1.03}, "homo_lumo_gap_eV": {"r²SCAN+rVV10": 5.49, "HSE06-D3(BJ)": 5.94}}]}, "structures": {"about": "Positions in Å of the reacting groups and the atoms that hold them, with the vacuum along +z. The slab is periodic in its plane, so two bonded atoms may be printed a cell apart. The minima and saddles are r²SCAN+rVV10's.", "the path's start": "Al99 2.70 0.52 11.39; Al100 1.79 5.17 11.42; Al109 3.58 3.12 11.72; O113 2.46 2.00 12.62; O114 1.60 6.69 12.72; O121 0.62 4.22 12.54; O128 3.19 4.64 12.63; H134 2.88 1.69 13.43; H150 3.94 5.27 12.63; Si154 1.62 6.73 14.35; H155 2.89 7.32 14.84; H156 0.51 7.55 14.89; C157 1.24 5.15 17.46; C158 0.64 4.66 16.15; C159 -0.81 5.15 16.02; C160 0.65 3.13 16.11; N161 1.42 5.13 14.99; H162 2.28 4.81 17.56; H163 1.24 6.24 17.50; H164 0.68 4.78 18.32; H165 -0.87 6.23 16.12; H166 -1.23 4.88 15.05; H167 -1.42 4.70 16.81; H168 1.68 2.75 16.17; H169 0.22 2.75 15.18; H170 0.09 2.71 16.95; H171 2.25 4.57 14.84", "the saddle": "Al99 2.66 0.55 11.45; Al100 1.79 5.24 11.19; Al109 3.57 3.10 11.70; O113 2.33 2.14 12.62; O114 1.61 6.50 12.61; O121 0.75 4.29 12.59; O128 3.20 4.69 12.59; H134 2.31 2.65 13.66; H150 3.95 5.34 12.58; Si154 1.86 5.35 13.90; H155 2.95 6.07 14.66; H156 0.65 5.68 14.71; C157 1.77 4.16 17.06; C158 1.56 3.17 15.92; C159 0.06 2.99 15.65; C160 2.17 1.81 16.30; N161 2.24 3.63 14.68; H162 2.84 4.29 17.26; H163 1.34 5.13 16.82; H164 1.30 3.79 17.98; H165 -0.38 3.93 15.33; H166 -0.10 2.23 14.87; H167 -0.44 2.65 16.56; H168 3.23 1.91 16.50; H169 2.05 1.10 15.48; H170 1.69 1.41 17.19; H171 3.22 3.72 14.93", "the path's end": "Al99 2.64 0.58 11.47; Al100 1.80 5.24 11.17; Al109 3.54 3.07 11.73; O113 2.29 2.11 12.57; O114 1.60 6.52 12.57; O121 0.80 4.27 12.62; O128 3.19 4.69 12.65; H134 2.28 2.92 14.12; H150 3.95 5.31 12.63; Si154 1.82 5.40 13.84; H155 2.89 6.10 14.66; H156 0.61 5.69 14.67; C157 1.63 4.29 17.13; C158 1.50 3.23 16.04; C159 0.04 3.00 15.67; C160 2.14 1.92 16.49; N161 2.24 3.70 14.83; H162 2.68 4.46 17.38; H163 1.20 5.24 16.80; H164 1.12 3.96 18.03; H165 -0.42 3.93 15.33; H166 -0.05 2.24 14.89; H167 -0.50 2.65 16.55; H168 3.19 2.06 16.77; H169 2.09 1.17 15.70; H170 1.61 1.52 17.37; H171 3.21 3.85 15.10"}, "notes_on_the_results": {"doubts": ["By the surface after the step, O121–H140 parted too. The equation doesn't show that, and the energies include it.", "At the path's end what is to leave is still bonded to an overfull atom (Si154–N161). No sound way on from there was found, so a higher saddle may follow."]}, "run_times": ["search for the lowest product with the learned potential PET-MAD and D3(BJ), 2 runs (171 to 187 atoms): 561 to 687 s each on 16 vCPUs (AMD EPYC, Intel Xeon).", "first guesses at the step's saddles with the learned potential PET-MAD and D3(BJ), 2 runs (171 to 187 atoms): 589 to 750 s each on 16 vCPUs (AMD EPYC, Intel Xeon).", "relaxations with a learned potential, and not DFT, 2 runs (155 to 171 atoms): 21 to 57 s each on one shared H100.", "checks of the proposed structures with the learned potential PET-MAD and D3(BJ), 3 runs (171 to 187 atoms): 69 to 212 s each on 8 vCPUs (AMD EPYC, Intel Xeon).", "r²SCAN+rVV10 relaxation in our DFT code, with the learned potential PET-MAD choosing the steps, 13 runs (154 to 171 atoms): 34 to 159 s each on 16 vCPUs (AMD EPYC, Intel Xeon).", "r²SCAN+rVV10 single point in our DFT code, with a search for lower electronic states, 16 runs (154 to 171 atoms): 42 to 205 s each on 16 vCPUs (AMD EPYC, Intel Xeon).", "r²SCAN+rVV10 relaxation of a molecule in our DFT code, with the learned potential PET-MAD choosing the steps (33 atoms): 33 s on 16 vCPUs (AMD EPYC).", "r²SCAN+rVV10 single point of a molecule in our DFT code, with a search for lower electronic states (33 atoms): 30 s on 16 vCPUs (AMD EPYC).", "relaxations with the learned potential PET-MAD and D3(BJ), 2 runs (155 to 171 atoms): 106 to 238 s each on 16 vCPUs (AMD EPYC, Intel Xeon).", "search for the step's paths with the learned potential PET-MAD and D3(BJ) (171 atoms): 6,420 s on 16 vCPUs (AMD EPYC).", "searches for saddles and their ends with a learned potential, and not DFT, 3 runs (171 atoms): 30 to 179 s each on one shared H100.", "turning groups about their bonds, with no energies: 4 s on 4 vCPUs (AMD EPYC).", "r²SCAN+rVV10 search for saddles and their ends in our DFT code, with the learned potential PET-MAD choosing the steps, 2 runs (171 atoms): 1,720 to 6,280 s each on 16 vCPUs (Intel Xeon).", "r²SCAN+rVV10 relaxation of a molecule in our DFT code, with the learned potential PET-MAD choosing the steps, 2 runs (16 atoms): 35 to 36 s each on 8 vCPUs (AMD EPYC).", "r²SCAN+rVV10 single point of a molecule in our DFT code, with a search for lower electronic states, 2 runs (16 atoms): 47 to 54 s each on 8 vCPUs (Intel Xeon).", "rev-vdW-DF2 single point in our DFT code, with a search for lower electronic states, 2 runs (155 to 171 atoms): 51 to 128 s each on 16 vCPUs (AMD EPYC, Intel Xeon).", "RPBE single point in our DFT code, with a search for lower electronic states, 2 runs (155 to 171 atoms): 35 to 69 s each on 16 vCPUs (Intel Xeon).", "HSE06-D3(BJ) single point in our DFT code, with a search for lower electronic states, 2 runs (155 to 171 atoms): 18 to 20 s each on one H100.", "ωB97M-V single point in our DFT code, with a search for lower electronic states, 2 runs (155 to 171 atoms): 23 to 28 s each on one H100.", "rev-vdW-DF2 single point of a molecule in our DFT code, with a search for lower electronic states (16 atoms): 37 s on 8 vCPUs (AMD EPYC 9755).", "RPBE single point of a molecule in our DFT code, with a search for lower electronic states (16 atoms): 21 s on 8 vCPUs (AMD EPYC 9755).", "HSE06-D3(BJ) single point of a molecule in our DFT code, with a search for lower electronic states (16 atoms): 30 s on 8 vCPUs (AMD EPYC).", "ωB97M-V single point of a molecule in our DFT code, with a search for lower electronic states (16 atoms): 133 s on 8 vCPUs (AMD EPYC 9755).", "rev-vdW-DF2 single points on 3 structures in our DFT code, with a search for lower electronic states (171 atoms): 168 s on 16 vCPUs (AMD EPYC).", "RPBE single points on 3 structures in our DFT code, with a search for lower electronic states (171 atoms): 133 s on 16 vCPUs (Intel Xeon).", "HSE06-D3(BJ) single points on 3 structures in our DFT code, with a search for lower electronic states (171 atoms): 93 s on one H100.", "ωB97M-V single points on 3 structures in our DFT code, with a search for lower electronic states (171 atoms): 73 s on one H100.", "r²SCAN+rVV10 force constants by finite differences in our DFT code, 4 runs (155 to 171 atoms): 439 to 1,170 s each on 16 vCPUs (AMD EPYC, Intel Xeon, Intel Xeon 6975P-C).", "r²SCAN+rVV10 force constants by finite differences in our DFT code (16 atoms): 97 s on 8 vCPUs (AMD EPYC)."]}